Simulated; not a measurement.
{"formula": "RbBaNbSe4", "space_group": "P2_1/m", "property": "effective masses", "method": {"name": "r²SCAN+rVV10 without spin–orbit coupling or phonons, as the bare bands' conductivity masses, averaged over each edge's carriers at 300 K", "program": "The DFT code and BoltzTraP2 26.3.1", "known_error": "In our tests against HSE06 with spin–orbit coupling, r²SCAN's mean masses were 8% off for the electrons of 12 semiconductors and 13% off for the holes of nine, which were mostly too light."}, "notes": ["A carrier's mass is the harmonic mean over directions.", "The distance to the next band is the least at one k-point, among the states within 0.1 eV of the edge.", "Coordinates of k are in the reciprocal axes of the conventional cell.", "The remaining notes are on the crystal's structure and ground state.", "The gap in r²SCAN+rVV10 is typically 20 to 30% too narrow, by our tests."], "values": {"electron_mass_mₑ": 1.4, "electron_masses_by_direction_mₑ": {"along b": 0.72, "at 18° from c": 2.0, "at 18° from the normal to the bc plane": 3.4}, "electron_density_of_states_mass_mₑ": 1.7, "effective_density_of_conduction_states_at_300_K_per_cm3": 5.5e+19, "conduction_bottom_at": "Γ", "distance_to_the_next_conduction_band_eV": 0.23, "hole_mass_mₑ": 1.3, "hole_masses_by_direction_mₑ": {"along b": 0.52, "at 19° from a": 2.6, "at 19° from the normal to the ab plane": 16}, "hole_density_of_states_mass_mₑ": 3.4, "effective_density_of_valence_states_at_300_K_per_cm3": 1.5e+20, "valence_top_at": "near k = (0.42, 0, 0.25)", "distance_to_the_next_valence_band_eV": 0.03}, "structure": {"cell": {"a": 7.264, "b": 7.189, "c": 9.512, "beta": 108.55}, "sites": [["Rb", "2e", 0.2018, 0.25, 0.4226], ["Ba", "2e", 0.274, 0.25, 0.9565], ["Nb", "2e", 0.6948, 0.25, 0.7951], ["Se", "2e", 0.8728, 0.25, 0.0563], ["Se", "2e", 0.9061, 0.25, 0.6468], ["Se", "4f", 0.4803, 0.5115, 0.7433]], "relaxed_in": "r²SCAN+rVV10", "starting_structure": "a calculated one from the Alexandria database"}, "ground_state": {"method": "r²SCAN+rVV10", "program": "dft", "energy_above_hull_meV_per_atom": 0, "magnetic_order": "none"}, "run_times": {"this_property": ["r²SCAN+rVV10 single point with band energies, 5 runs (14 atoms, 24 k-points): from 14 s (bands at 39 k-points) to 35 s (bands at 260 k-points) on 16 vCPUs, summing to 1.9 min.", "r²SCAN+rVV10 single point with band energies (14 atoms, 24 k-points, bands at 1 k-point): 22 s on 4 vCPUs (Intel Xeon).", "BoltzTraP2, band interpolation and Boltzmann transport (14 atoms, 8 bands, 500 irreducible k-points): 6 s on 4 vCPUs (AMD EPYC).", "Together these used 33 vCPU-minutes."]}}